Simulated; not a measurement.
{"formula": "Ca6Au5As", "space_group": "Immm", "property": "relaxed structure and formation energy", "method": {"name": "r²SCAN", "program": "dft", "known_error": "On alloys and other crystals with few anions or none in our tests, it missed measured formation enthalpies by 0.05 eV per atom and volumes by 1.5% on average. Its competing phases and elements may have used any of our builds. Put on one zero, their energies agreed within 0.13 meV per atom in nine of ten, but about one magnetic run in fifty ended in another state."}, "notes": ["A learned potential took the relaxation's first steps, and DFT finished it. No distortion of lower symmetry was looked for, except any that an order of spins or orbitals brings, so the crystal may be unstable against one.", "The values with spin–orbit coupling rest on a further run, with no atom moved. All the others leave it out.", "The hull is built from a list of measured and predicted phases of these elements, in the same method. Most of those were relaxed by a learned potential and then loosely by DFT, which in a few left the potential's cell as it was.", "In our tests the cohesive energies of 22 transition metals missed by 0.4 eV per atom on average, and a compound carries its elements' errors in proportion.", "The states at the Fermi level are averaged over about 0.1 eV.", "A label such as Ca1 counts that element's sites, in the structure's order.", "The formation energy is relative to fcc Ca, fcc Au and black As (not its usual form).", "Our list of phases has no other structure of this formula, so none was compared."], "structure": {"cell": {"a": 5.049, "b": 7.249, "c": 15.419}, "sites": [["Ca", "4g", 0, 0.2569, 0], ["Ca", "8l", 0, 0.2455, 0.3366], ["Au", "2b", 0, 0.5, 0.5], ["Au", "4i", 0, 0, 0.1649], ["Au", "4j", 0.5, 0, 0.3195], ["As", "2c", 0.5, 0.5, 0]], "relaxed_in": "r²SCAN", "before_relaxation": {"source": "a calculated one from the Alexandria database", "space_group": "Immm", "cell": {"a": 5.104, "b": 7.294, "c": 15.512}, "sites": [["Ca", "4g", 0, 0.2573, 0], ["Ca", "8l", 0, 0.2457, 0.3362], ["Au", "2b", 0, 0.5, 0.5], ["Au", "4i", 0, 0, 0.165], ["Au", "4j", 0.5, 0, 0.3219], ["As", "2c", 0.5, 0.5, 0]]}}, "values": {"formation_energy_eV_per_atom": -0.909, "energy_above_hull_meV_per_atom": 46, "cohesive_energy_eV_per_atom": 3.62, "band_gap_eV": 0.0, "states_at_fermi_level_per_eV_per_atom": 0.41, "unenhanced_sommerfeld_coefficient_mJ_per_K2_per_mol_of_atoms": 0.98, "density_g_per_cm3": 7.65, "volume_Å3_per_atom": 23.52, "magnetic_order": "none", "formation_energy_with_spin_orbit_eV_per_atom": -0.907, "band_gap_with_spin_orbit_eV": 0.0, "states_at_fermi_level_with_spin_orbit_per_eV_per_atom": 0.43, "dimensions_of_bonding": 3, "is_polar": false, "nearest_neighbours_Å": {"Ca–Au": 3.03, "Ca–As": 3.08}, "neighbours": {"Ca1": "2 As at 3.08 Å, 6 Au (2 at 3.14, 2 at 3.15 and 2 at 3.29 Å) and 5 Ca (1 at 3.52 and 4 at 3.57 Å)", "Ca2": "7 Au at 3.03 to 3.19 Å, 1 As at 3.08 Å and 3 Ca (1 at 3.56 and 2 at 3.57 Å)", "Au1": "8 Ca (4 at 3.12 and 4 at 3.14 Å) and 4 Au at 3.58 Å", "Au2": "8 Ca (4 at 3.13, 2 at 3.15 and 2 at 3.19 Å) and 6 Au (2 at 3.47, 2 at 3.58 and 2 at 3.63 Å)", "Au3": "8 Ca (2 at 3.03, 4 at 3.10 and 2 at 3.29 Å) and 2 Au at 3.47 Å", "As": "8 Ca at 3.08 Å [AsCa₈ cube]"}, "lowest_mixture_of_other_formulas": [{"formula": "CaAu", "space_group": "P2_1/m", "share_of_atoms": 0.578, "formation_energy_eV_per_atom": -0.853, "structure_is_by_analogy": true}, {"formula": "Ca8AuAs5", "space_group": "I-4", "share_of_atoms": 0.233, "formation_energy_eV_per_atom": -1.317, "structure_is_by_analogy": true}, {"formula": "Ca7Au10", "space_group": "Cmce", "share_of_atoms": 0.189, "formation_energy_eV_per_atom": -0.817, "structure_is_by_analogy": true}], "energy_above_that_mixture_meV_per_atom": 46}, "notes_on_the_results": {"notes": ["The relaxed crystal is itself among the listed phases, one from Alexandria.", "No lower state came from starting with parallel spins."]}, "run_times": {"relaxation_and_ground_state": ["The learned potential PET-MAD, first guess at the structure, which DFT may not use (12 atoms): 14 s on 4 vCPUs (AMD EPYC).", "r²SCAN single point, 4 runs (12 atoms): from 15 s (135 k-points, light settings) to 24 s (135 k-points, spin-polarised, light settings) on 4 vCPUs (AMD EPYC), summing to 78 s.", "r²SCAN single point (12 atoms, 320 k-points): 14 s on 16 vCPUs (AMD EPYC).", "r²SCAN relaxation (12 atoms, 135 k-points, 5 steps): 13 s on 16 vCPUs (AMD EPYC).", "r²SCAN single point with band energies (12 atoms, 160 k-points, bands at 162 k-points): 22 s on 16 vCPUs (AMD EPYC).", "r²SCAN single point with density of states (12 atoms, 72 k-points, 576-point k-mesh for the density of states): 14 s on 16 vCPUs (AMD EPYC).", "r²SCAN+SOC single point with density of states (12 atoms, 72 k-points, 576-point k-mesh for the density of states): 48 s on 16 vCPUs (AMD EPYC).", "Together these used 36 vCPU-minutes."]}}